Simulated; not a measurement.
{"formula": "MgCrPd6", "space_group": "P4/mmm", "property": "magnetocrystalline anisotropy and orbital moments", "method": {"name": "r²SCAN with spin–orbit coupling, in the projected form, by second variation, summed by tetrahedra", "program": "dft", "known_error": "On 20 ferromagnetic metals in our tests, given their measured structures and orders, it had the measured easy direction for 16 and the anisotropy constant within a factor of two for 10, but another order can reverse its sign. r²SCAN has no unique form for spins that can tilt. On 60 random magnets with small cells, in the DFT code but with smearing, older PAW data and coarser k-meshes, the spin–orbit part in its multicollinear form, which we trust less, differed from the projected form's by a median of 21%, and had the other sign for 6. In the projected form, second variation came within 10% of self-consistent runs for 56 of the 58 of those that had both."}, "notes": ["In the calculated order, spins are opposed in all of the Cr–Cr pairs at 3.91 Å and in none at 5.52 Å. The real crystal's pattern can be another.", "The anisotropy is for 0 K, and includes the dipolar energy. We haven't tested the orbital moments against measurements.", "The remaining notes are on the crystal's structure and ground state.", "r²SCAN can give a metal moments that are too large, or that the real one lacks, and can choose the wrong order."], "structure": {"cell": {"a": 3.907, "c": 7.838}, "sites": [["Mg", "1a", 0, 0, 0], ["Cr", "1b", 0, 0, 0.5], ["Pd", "1c", 0.5, 0.5, 0], ["Pd", "1d", 0.5, 0.5, 0.5], ["Pd", "4i", 0, 0.5, 0.2542]], "relaxed_in": "r²SCAN", "starting_structure": "a calculated one from the Alexandria database"}, "values": {"anisotropy_constant_MJ_per_m3": -0.26, "anisotropy_energy_meV_per_magnetic_atom": -0.2, "easy_plane_at_right_angles_to": "c", "direction_is_clear_of_the_k_point_error": true, "orbital_moments_μB": {"spins along c": {"Cr": 0.004}, "spins along a": {"Cr": 0.01}}}, "ground_state": {"method": "r²SCAN", "program": "dft", "energy_above_hull_meV_per_atom": 0, "magnetic_order": "antiferromagnetic"}, "notes_on_the_results": {"notes": ["Spin–orbit coupling is added to the collinear state by second variation. In r²SCAN the spin moments within atomic spheres are Cr ±3.36 μB.", "The spins lie in the plane at right angles to c. Along c they cost 0.197 meV per magnetic atom more, so K = −0.264 MJ/m³, to within about 0.027 from the k-points and how they are summed.", "In meV per magnetic atom, the energy along a less that along c is made of −0.190 from spin–orbit coupling in second variation with smearing, −0.027 from removing the smearing and +0.021 from the dipolar fields between the atoms (without a sample's shape). Half the change in each element's spin–orbit energy is Mg +0.000, Cr +0.039, Pd −0.226. That splits what two elements cause together equally between them, and would add up to the first part if second order were exact.", "Orbital moments are means over a site's atoms, projected on orthogonalised (Löwdin) atomic orbitals, in second variation, and positive where parallel to the atom's spin.", "The dipolar part is summed over the spin density of the run without spin–orbit coupling. It leaves out each atom's field on itself, taking an atom to be all the points that lie nearest to it. With touching spheres as the atoms, it would be +0.020 meV per magnetic atom, in place of +0.021.", "In its projected form, r²SCAN sees the spin density only along the direction that is being tested, so a tilt of the spins away from that direction has no exchange field.", "The finest k-mesh has 1,176 points. The directions' energies are summed on it by tetrahedra, which have no smearing but converge more slowly with the k-mesh. The density, the spin and orbital moments and the elements' shares have a Gaussian smearing of 0.1 eV. The PAW data and the cutoff, of 528 eV, are the defaults of the DFT code."]}, "run_times": {"this_property": ["r²SCAN single point (16 atoms, 147 k-points, spin-polarised): 31 s on 4 vCPUs (Intel Xeon).", "NumPy and SciPy, dipolar sum over the spin density: 10 s on 4 vCPUs (Intel Xeon).", "r²SCAN single point with force-theorem magnetic anisotropy, continued from the converged state (16 atoms, 147 k-points, 1,176-point k-mesh for the non-self-consistent bands, spin-polarised): 5.8 min on 4 vCPUs (Intel Xeon).", "Together these used 26 vCPU-minutes."]}}